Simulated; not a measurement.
{"formula": "Mg4InGa", "space_group": "P4/mmm", "property": "orbital make-up of the electronic states", "method": {"name": "r²SCAN, with Löwdin's projections of the states", "program": "our DFT code", "known_error": "In our tests on 61 crystals, our DFT code and VASP agreed within 0.05 eV on a centre and 1 point on a share nine times in ten, but another choice of orbitals often changes a share by 10 to 60% of itself, and typically moves a centre by 0.1 eV, or by 0.3 for an early metal's d and 0.7 for a metal's p."}, "notes": ["Our DFT code projects the states on free atoms' orbitals, made orthogonal by Löwdin's method, and our own script averages over energy, so counts and shares are approximate.", "A shell's centre is the mean energy of the middle 80% of its filled states, over all its element's atoms, and its marks are the means around their 10% and 90% points. Its count includes its share of the bonds, so a formally empty shell has one too.", "Energies are from the Fermi level, and states are counted down to −17 eV. A shell may have gaps between its marks, so its centre is a mean and needn't be a level. Weight in a distant band can pull a mark far out, and the centre too.", "Densities of states are of both spins, and are converged to about 5%, except beside narrow peaks and in dips. Those at the Fermi level are averaged over about 0.1 eV, so beside a steep edge they take in its tail.", "The rest of the states lies in shells that aren't named, such as most elements' outer s, or in no orbital, as between the atoms. Most metals' empty p shells aren't projected on, so their neighbours' counts and shares take in part of that weight.", "These states are calculated without spin–orbit coupling, which would split In 5p."], "structure": {"cell": {"a": 4.62, "c": 6.791}, "sites": [["Mg", "4i", 0, 0.5, 0.269], ["In", "1a", 0, 0, 0], ["Ga", "1d", 0.5, 0.5, 0.5]], "relaxed_in": "r²SCAN", "starting_structure": "a calculated one from the Alexandria database"}, "values": {"filled_shells": {"In 5s": {"electrons_per_atom": 1.7, "centre_eV": -5.68, "lower_mark_eV": -7.0, "upper_mark_eV": -2.1}, "In 5p": {"electrons_per_atom": 3.6, "centre_eV": -1.78, "lower_mark_eV": -3.6, "upper_mark_eV": -0.3}, "Ga 4s": {"electrons_per_atom": 1.6, "centre_eV": -6.3, "lower_mark_eV": -7.6, "upper_mark_eV": -2.4}, "Ga 4p": {"electrons_per_atom": 3.9, "centre_eV": -1.8, "lower_mark_eV": -3.6, "upper_mark_eV": -0.3}}, "states_at_the_fermi_level_per_eV_per_atom": 0.42, "mean_states_per_eV_per_atom_in_ranges_from_the_fermi_level": {"−1.5 to 0 eV": 0.49, "−0.3 to 0 eV": 0.45, "0 to 0.3 eV": 0.36, "0 to 1.5 eV": 0.24}, "shares_at_the_fermi_level_percent": {"Ga 4p": 43, "In 5p": 41, "In 5s": 1, "Ga 4s": 1, "the rest": 14}, "states_at_the_fermi_level_per_eV_per_atom_of_its_element": {"In 5s": 0.035, "In 5p": 1.02, "Ga 4s": 0.025, "Ga 4p": 1.06}}, "ground_state": {"method": "r²SCAN", "program": "our DFT code", "energy_above_hull_meV_per_atom": 61, "magnetic_order": "none"}, "notes_on_the_results": {"notes": ["Within 1.5 eV of the Fermi level the density of states, per eV and atom and averaged over about 0.1 eV, is highest (0.56) at −1.00 eV. Within 1.5 eV of the Fermi level it is lowest (0.14) at +1.45 eV."]}, "run_times": {"this_property": ["Our DFT code, r²SCAN single point with density of states (6 atoms, 384 k-points, 1,960-point k-mesh for the density of states): 44 s on 4 vCPUs (Intel Xeon)."]}}